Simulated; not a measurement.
{"formula": "Sr3Ge2O7", "space_group": "I4/mmm", "property": "relaxed structure and formation energy", "method": {"name": "r²SCAN", "program": "dft", "known_error": "On oxides and halides in our tests, it missed measured formation enthalpies by 0.07 eV per atom and volumes by 1% on average. Its competing phases and elements may have used any of our builds. Put on one zero, their energies agreed within 0.13 meV per atom in nine of ten, but about one magnetic run in fifty ended in another state."}, "notes": ["A learned potential took the relaxation's first steps, and DFT finished it. No distortion of lower symmetry was looked for, except any that an order of spins or orbitals brings, so the crystal may be unstable against one.", "The hull is built from a list of measured and predicted phases of these elements, in the same method. Most of those were relaxed by a learned potential and then loosely by DFT, which in a few left the potential's cell as it was.", "A label such as Sr1 counts that element's sites, in the structure's order.", "The formation energy is relative to fcc Sr (ferromagnetic in r²SCAN, unlike the real metal; the moments lower that metal by about 8 meV per Sr atom), diamond Ge and O₂ molecules.", "Our list of phases has no other structure of this formula, so none was compared.", "The gap in r²SCAN is typically 20 to 30% too narrow, by our tests."], "structure": {"cell": {"a": 3.823, "c": 19.938}, "sites": [["Sr", "2a", 0, 0, 0], ["Sr", "4e", 0, 0, 0.1838], ["Ge", "4e", 0, 0, 0.404], ["O", "2b", 0, 0, 0.5], ["O", "4e", 0, 0, 0.3094], ["O", "8g", 0, 0.5, 0.0947]], "relaxed_in": "r²SCAN", "before_relaxation": {"source": "a calculated one from the Open Quantum Materials Database", "space_group": "I4/mmm", "cell": {"a": 3.847, "c": 19.993}, "sites": [["Sr", "2a", 0, 0, 0], ["Sr", "4e", 0, 0, 0.1843], ["Ge", "4e", 0, 0, 0.4032], ["O", "2b", 0, 0, 0.5], ["O", "4e", 0, 0, 0.3081], ["O", "8g", 0, 0.5, 0.0953]]}}, "values": {"formation_energy_eV_per_atom": -2.576, "energy_above_hull_meV_per_atom": 76, "cohesive_energy_eV_per_atom": 5.33, "band_gap_eV": 2.32, "gap_is_direct": false, "least_direct_gap_eV": 2.91, "density_g_per_cm3": 5.93, "volume_Å3_per_atom": 12.14, "magnetic_order": "none", "dimensions_of_bonding": 3, "is_polar": false, "nearest_neighbours_Å": {"Ge–O": 1.89, "Sr–O": 2.5}, "neighbours": {"Sr1": "12 O (8 at 2.69 and 4 at 2.70 Å) [SrO₁₂ cuboctahedron]", "Sr2": "9 O (1 at 2.50, 4 at 2.61 and 4 at 2.71 Å)", "Ge": "6 O (1 at 1.89 and 5 at 1.91 Å) [GeO₆ octahedron]", "O1": "2 Ge at 1.91 Å (180° apart) and 4 Sr at 2.70 Å", "O2": "1 Ge at 1.89 Å and 5 Sr (1 at 2.50 and 4 at 2.71 Å)", "O3": "2 Ge at 1.91 Å (178° apart) and 4 Sr (2 at 2.61 and 2 at 2.69 Å)"}, "shortest_distances_of_other_pairs_Å": {"Sr–Ge": 3.22, "Sr–Sr": 3.67, "Ge–Ge": 3.82}, "lowest_mixture_of_other_formulas": [{"formula": "Sr2GeO4", "space_group": "Pna2_1", "share_of_atoms": 0.583, "formation_energy_eV_per_atom": -2.746, "structure_is_from": "the Materials Project"}, {"formula": "SrGeO3", "space_group": "P-1", "share_of_atoms": 0.417, "formation_energy_eV_per_atom": -2.521, "structure_is_from": "the Materials Project"}], "energy_above_that_mixture_meV_per_atom": 76}, "notes_on_the_results": {"notes": ["Through its 12 O, Sr1 shares faces with 6 Sr and 8 Ge, and corners with 12 Sr. Through its 9 O, Sr2 shares faces with 5 Sr and 4 Ge, edges with 4 Sr, and corners with 8 Sr and 1 Ge. Through its 6 O, Ge shares faces with 8 Sr, and corners with 1 Sr and 5 Ge (Ge–O–Ge 178 to 180°).", "The relaxed crystal is itself among the listed phases, one built by analogy with a form of Sr₃Sn₂O₇.", "No moments survive from a start with parallel spins.", "The band gap is indirect, from the zone-boundary point k = (0.5, 0.5, 0) to Γ. The least direct gap lies at Γ. Here k is in the reciprocal axes of the conventional cell."]}, "run_times": {"relaxation_and_ground_state": ["The learned potential PET-MAD, first guess at the structure, which DFT may not use (12 atoms): 16 s on 4 vCPUs (Intel Xeon).", "r²SCAN single point, 2 runs (12 atoms): 5 s (256 k-points) and 10 s (72 k-points, spin-polarised) on 4 vCPUs.", "r²SCAN relaxation (12 atoms, 72 k-points, 5 steps): 10 s on 4 vCPUs (Intel Xeon 6975P-C).", "r²SCAN single point with band energies, 2 runs (12 atoms, 72 k-points): 5 s (bands at 7 k-points) and 14 s (bands at 60 k-points) on 4 vCPUs (Intel Xeon).", "Together these used 4.0 vCPU-minutes."]}}